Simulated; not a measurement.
{"fragment": "Al(CH3)2Cl2", "formula": "AlC2H6Cl2", "face": "NiAl(100)", "about": "Part of a network of reactions for the thermal atomic layer deposition of NiAl on itself. The slab was cut from the crystal at rev-vdW-DF2's lattice (a = 2.881 Å), and is 8.6 Å thick, with its lowest 57% of atoms held and Al outermost. In rev-vdW-DF2 its surface energy is 26% above that of the lowest face that was tried, (110), at chemical potentials midway between those of the film's equilibria with its two neighbouring solids. In rev-vdW-DF2's tests of this slab with Cl, CO and an adatom, a finer k-mesh than the energies' moved an energy of adsorption by up to 0.02 eV (1.4%), a wider cell (where the site was the same) by 0.007 eV (0.4%), and more held layers by 0.03 eV (1.9%), where the percentages are of those energies' mean size.", "method": "Plane-wave PAW DFT. rev-vdW-DF2 made the structures and vibrations, from starts that learned potentials proposed, and r²SCAN+rVV10, optB88-vdW and RPBE are single points on those structures. optB88-vdW is close kin to rev-vdW-DF2, so their agreement shows little, and RPBE has no dispersion, so it binds large fragments too weakly. A star marks what is adsorbed. Each fragment is alone in its cell on a clean face, where a film that grows is crowded and rough. Energies are electronic, with no zero-point energy unless they say so. The slab is Al48Ni36, with its lowest 48 atoms held, in a cell of 1.00 nm² by 27.5 Å, with a dipole correction. Its k-mesh is 2×2 shifted for structures and 3×3 shifted for energies, which are extrapolated from a Gaussian smearing of 0.2 eV. Each energy had a search for lower electronic states. rev-vdW-DF2's also tested for a magnet, and the other methods have spin only where it found one. Free molecules and solids were relaxed in rev-vdW-DF2 too, in cells and meshes of their own, and each method has one cutoff for them and the slab. Atoms count as bonded within 1.22 times the sum of their covalent radii plus 0.1 Å, and hollows of different stacking aren't told apart. Wavenumbers are with the slab held still, so by the reduced mass the stretch of a bond to one of its atoms is too low, by up to about half where that atom is much the lighter.", "search": "The learned potential PET-MAD relaxed 112 starts, which were made by docking it at random sites. It then tried 96 changes to the lowest. Another learned potential relaxed 144 more starts. DFT relaxed 5 of the proposed structures.", "known_errors": ["Against 9 binding energies of H, O and small molecules on Ru, Rh and Ir, derived from measurements, the mean absolute error was 0.33 eV (29% of the mean size) in rev-vdW-DF2, 0.49 (43%) in r²SCAN+rVV10, 0.33 (29%) in optB88-vdW and 0.29 (25%) in RPBE. In rev-vdW-DF2, all of them were too strong. RPBE's error is mostly that of NH₃ and two alkanes, which it binds too weakly or not at all. In rev-vdW-DF2, 7 differences between them of over 0.2 eV (0.61 on average) were 25% off, and 100% had the right sign. So rev-vdW-DF2 missed our pass mark (0.2 eV and 25%, with differences under 50% off and 85% right in sign). Trends between faces are barely tested. No measured case had a halogen, a precursor or a large ligand, or was on Mo or a compound.", "In all 26 whole reactions that were checked against tabulated enthalpies (of metal halides, carbonyls and RuO₄), all four methods put the way from the gaseous precursor to the film too far uphill, by a mean 1.6 to 1.9 eV a molecule (47% to 57% of the mean size). Their spread doesn't show this error, and how it's shared among the steps is unknown.", "A random 75 early fragments were searched again, about three times as hard and from another seed. In rev-vdW-DF2 that found a state over 0.1 eV lower (3% of a mean formation energy) in 6 of them, by at most 0.8 eV. The larger ones among them had had about 50 to 65 starts on PET-MAD, where later ones have 112."], "first_starts_that_became_something_else_on_PET-MAD": {"Al(CH3)2Cl* + Cl*": 31, "Al(CH3)Cl2* + CH3*": 22, "Al(CH3)2* + 2 Cl*": 3, "Al(CH3)Cl* + CH3* + Cl*": 2}, "formation_energy_eV": {"reaction": "Al(solid) + 2 CH4(g) + 2 HCl(g) → Al(CH3)2Cl2* + 2 H2(g)", "rev-vdW-DF2": -3.35, "r²SCAN+rVV10": -3.55, "optB88-vdW": -3.74, "RPBE": -2.19, "range": "1.55 eV, 48% of their mean size (0.39 eV without RPBE)", "signs": "agree"}, "in_rev-vdW-DF2": {"bonded": "Cl to 1 Al (×2)", "bonds_to_the_slab_Å": {"Cl10–Al(s)": [2.37], "Cl11–Al(s)": [2.37]}, "own_bonds_Å": {"Al1–C2": 1.95, "Al1–C6": 1.95, "Al1–Cl10": 2.32, "Al1–Cl11": 2.32}, "bader_charge_e": -0.98, "bader_charges_e": {"Al1": 2.29, "C2": -0.73, "C6": -0.72, "Cl10": -0.9, "Cl11": -0.9}, "work_function_eV": {"clean": 4.22, "with_it": 4.12}, "largest_move_of_a_slab_atom_Å": 0.15, "poses_and_their_eV_above_it_on_the_structures_mesh": [["Cl to 1 Al (×2)", 0.0], ["Al to 4 Al and 1 Ni; C to 1 Al (×2); Cl to 1 Al (×2)", 0.08]], "structure_Å": "Al1 0.00 0.00 3.73; C2 1.09 1.62 3.71; H3 1.31 1.99 2.70; H4 0.59 2.44 4.25; H5 2.06 1.45 4.21; C6 -0.64 -0.96 5.30; H7 -1.25 -1.83 5.03; H8 0.20 -1.31 5.92; H9 -1.26 -0.30 5.94; Cl10 -1.89 0.33 2.42; Cl11 1.02 -1.62 2.42; Al(s) -1.59 0.28 0.07; Al(s) 0.87 -1.36 0.07"}, "doubts": ["Some of these results are doubtful; see the notes after them."], "notes_on_the_results": {"doubts": ["In DFT 2 of its 5 starts didn't stay whole, and the lowest of those became Al(CH3)2Cl* + Cl*, so this minimum may be a high and short-lived one, whose energy is no guide to how strongly the face binds it."]}, "run_times": ["a search for a fragment's poses with the learned potential PET-MAD (95 atoms): 728 s on 16 vCPUs (AMD EPYC).", "relaxations with a learned potential, and not DFT (95 atoms): 19 s on one shared H100.", "rev-vdW-DF2 relaxation of a slab, 6 runs (84 to 95 atoms): 53 to 424 s each on 16 vCPUs (AMD EPYC, Intel Xeon).", "rev-vdW-DF2 single point on a slab, with a search for lower electronic states, 4 runs (84 to 95 atoms): 37 to 363 s each on 16 vCPUs (AMD EPYC, Intel Xeon).", "r²SCAN+rVV10 single point on a slab, with a search for lower electronic states, 2 runs (84 to 95 atoms): 130 to 169 s each on 16 vCPUs (AMD EPYC).", "optB88-vdW single point on a slab, with a search for lower electronic states, 2 runs (84 to 95 atoms): 73 s each on 16 vCPUs (AMD EPYC, Intel Xeon).", "RPBE single point on a slab, with a search for lower electronic states, 2 runs (84 to 95 atoms): 44 to 50 s each on 16 vCPUs (AMD EPYC, Intel Xeon).", "rev-vdW-DF2 force constants of an adsorbate by finite differences in the DFT code, 2 runs (95 atoms): 502 to 1,028 s each on 16 vCPUs (AMD EPYC, Intel Xeon)."]}